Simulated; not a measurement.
{"material": "amorphous SiO₂/largely crystalline HfO₂ with an oxide layer of 50% B and 50% Y", "family": "dipole layers between amorphous silica and largely crystalline hafnia", "design": {"dopant": "B", "codopant": "Y", "share": 50}, "added_cations_1e14_per_cm2": {"B": 3.63, "Y": 3.63}, "method": "Learned potentials made this structure. NEP89 quenched the two films, and PET-MAD relaxed them, and then, with every mass set to 25 u, melted the middle of the stack at 5000 K, held it at 3200 K for 4.5 ps, cooled it to 1400 K in 9 ps and then to 100 K, and relaxed it. r²SCAN at 500 eV (PAW, Γ point, dipole correction) then relaxed it for up to 12 steps, towards 0.12 eV/Å. Atoms tagged 0 stayed where the potentials put them, and those tagged 2 moved as one body. The undoped stacks' and crystalline oxides' values were calculated beforehand in the DFT code, with the same PAW files. A threshold shift is the vacuum step of a blank, which is the same stack with a layer of HfO₂, less this stack's.", "check_against_measurements": "This method missed its check: for six elements, differences between mean shifts were 0.32 V off, where 0.25 was allowed and predicting no change gives 0.44. That supports a large change's direction, and not its size. The other quantities are unchecked. No measured shift was compared for B. Measured with Y alone, in other stacks: −0.14 V for 0.1 nm of its oxide, and −0.22 V for 0.7 nm (Zheng et al., IEEE Transactions on Electron Devices, 2022).", "limits": "There is no silicon channel, gate metal or fixed charge, and the layer was put at the interface by hand. The potentials have no explicit long-range electrostatics. PET-MAD's energies favour large dipoles more than r²SCAN's do, so it probably exaggerates differences between layers. The slab's free faces can set its gap. The melt's height is fixed by an assumed volume for each oxide, which the added thickness mostly repeats.", "note": "This is one small glass. Its step scatters from glass to glass by 0.6 to 1.2 V, depending on the layer, so only the mean of many is a prediction. A state's shares are as the DFT code divides it among the atoms, and another division would give other shares.", "zero_of_the_shifts": "The blank only adds HfO₂ to HfO₂, which should shift nothing, yet its vacuum step lies 0.26 ± 0.05 V from that of the stack with no layer, for an unknown cause. So the zero of these shifts is unsure by about that much, and those from the blank were mostly more negative than the measured ones. This layer's mean shift is negative from the blank and positive from the stack with no layer, so the calculation doesn't show which way it moves a threshold.", "threshold_shift_of_all_cells_V": {"mean": -0.194, "standard_error": 0.08, "cells": 128, "mean_from_the_stack_with_no_layer": 0.071}, "r2SCAN": {"vacuum_step_hafnia_less_silica_eV": -1.061, "slab_gap_eV": 4.017, "highest_filled_state_shares": {"O": 0.94, "Si": 0.0, "Hf": 0.06, "B": 0.0, "Y": 0.0}, "lowest_empty_state_shares": {"O": 0.49, "Si": 0.0, "Hf": 0.49, "B": 0.01, "Y": 0.01}, "threshold_shift_V": -0.528, "largest_force_left_eV_per_angstrom": 0.076, "dopants": {"B": {"effective_coordination_number": 3.06, "oxygen_bond_angstrom": 1.393, "share_of_its_oxygens_on_Si": 0.0, "share_of_its_oxygens_on_Hf": 0.92}, "Y": {"effective_coordination_number": 5.14, "oxygen_bond_angstrom": 2.256, "share_of_its_oxygens_on_Si": 0.61, "share_of_its_oxygens_on_Hf": 0.44}}, "Si_O_Si_bridges": 42, "oxygens_on_one_Si": 12, "O_O_bonds": 0}, "structure_from_the_learned_potentials": {"cell_angstrom": [10.5, 10.5, 29.0], "elements": "O Si O O Si O O O O O O O Si Si O O Si Si O O Si O O O O O O Si Si O Si Si O Si Si Si O Si O O O Si Si O O O O O Si Si O O Si Si O O O O O O Si O O O O Si O O O O Si O O O O Hf O O Hf O O O O O O O Hf O O O O O O Hf O O O O Hf O O O Hf Hf O O Hf Hf O O O O O O O O Hf O Hf O Hf Hf O Hf O Hf O Hf O Hf Hf O Hf O O Hf O Hf Hf O O Hf O Hf O O O B O O O Y Y O O B B Y O O Y B O O", "tags": "11101010001001110000010010011111101100010101111100010010000101001011001012222211221111222121212211221211112221111112122212222121211121212221121111111111111111111111", "positions_angstrom": [[2.036, 5.443, 9.812], [1.826, 6.542, 10.943], [0.01, 1.21, 10.085], [10.174, 3.996, 5.299], [4.938, 9.422, 11.913], [6.128, 1.006, 5.776], [5.504, 1.748, 10.09], [4.032, 7.667, 8.4], [0.287, 7.834, 7.614], [8.171, 8.088, 7.964], [4.41, 9.458, 10.379], [9.475, 1.37, 5.69], [5.433, 10.312, 6.671], [2.989, 4.155, 9.539], [9.586, 9.146, 9.952], [9.079, 0.226, 12.091], [9.619, 8.668, 8.364], [2.504, 10.096, 6.932], [2.319, 4.42, 5.677], [2.261, 8.677, 6.13], [0.765, 8.012, 6.07], [7.028, 6.822, 10.137], [1.303, 0.606, 6.559], [10.314, 9.224, 5.459], [8.57, 7.531, 12.263], [5.412, 8.695, 6.353], [7.575, 3.194, 5.6], [2.161, 2.169, 12.786], [6.126, 6.424, 14.468], [4.096, 4.172, 10.7], [7.115, 7.17, 11.73], [9.284, 0.208, 10.466], [10.136, 3.905, 9.856], [4.936, 7.294, 7.096], [5.048, 1.833, 11.628], [0.623, 2.686, 10.311], [6.409, 2.52, 7.903], [6.594, 1.3, 8.964], [6.242, 6.45, 7.543], [2.028, 2.828, 9.525], [8.523, 5.543, 8.522], [10.084, 7.157, 12.636], [10.264, 0.127, 6.343], [7.95, 0.898, 9.761], [0.97, 2.873, 11.894], [2.604, 3.414, 13.758], [5.821, 2.844, 12.621], [6.537, 6.059, 12.836], [9.132, 2.937, 6.007], [0.816, 5.0, 5.931], [6.099, 10.469, 8.153], [2.291, 7.982, 10.37], [6.217, 2.586, 6.278], [9.75, 4.507, 8.396], [6.584, 5.133, 15.366], [9.269, 3.171, 7.611], [0.504, 5.069, 7.529], [4.152, 6.164, 6.219], [0.719, 6.55, 5.366], [10.206, 5.973, 13.711], [3.755, 4.588, 6.45], [3.449, 1.74, 11.885], [2.544, 9.824, 8.524], [3.454, 4.271, 8.013], [0.248, 6.673, 11.235], [7.463, 6.754, 8.536], [5.655, 0.383, 12.243], [6.224, 8.469, 11.985], [3.888, 0.28, 6.53], [4.923, 3.544, 5.951], [3.333, 8.73, 9.417], [9.679, 10.195, 7.806], [6.187, 3.259, 18.114], [2.709, 2.424, 21.682], [10.484, 2.415, 21.876], [4.113, 7.665, 22.172], [2.742, 0.666, 23.632], [7.993, 0.667, 23.633], [10.433, 4.071, 18.361], [8.439, 10.007, 14.718], [10.477, 5.912, 21.881], [7.987, 4.166, 23.647], [9.494, 3.677, 15.806], [7.634, 2.386, 15.31], [4.224, 3.887, 19.759], [6.563, 4.112, 20.238], [9.36, 4.162, 22.172], [2.737, 4.164, 23.642], [0.303, 0.66, 23.691], [6.498, 8.408, 18.234], [2.701, 5.909, 21.684], [0.178, 0.295, 16.209], [7.951, 5.91, 21.686], [7.741, 5.786, 19.61], [7.96, 2.426, 21.686], [10.484, 9.41, 21.873], [3.905, 0.625, 19.989], [3.81, 7.878, 20.018], [1.451, 2.414, 23.264], [7.99, 7.663, 23.637], [8.652, 7.613, 19.951], [5.549, 7.67, 23.701], [7.461, 3.97, 16.651], [10.491, 10.329, 14.114], [1.494, 9.106, 15.438], [1.317, 4.08, 19.712], [4.113, 4.166, 22.171], [6.702, 2.418, 23.269], [5.23, 9.414, 21.88], [4.533, 6.411, 14.283], [0.932, 2.399, 17.875], [9.09, 4.223, 20.032], [9.06, 0.637, 20.002], [2.166, 6.079, 15.336], [8.732, 9.796, 17.775], [0.299, 7.663, 23.696], [4.953, 0.68, 18.003], [5.553, 0.666, 23.694], [9.365, 7.661, 22.169], [5.546, 4.166, 23.7], [7.796, 9.427, 19.517], [4.119, 0.668, 22.168], [2.738, 7.663, 23.639], [6.697, 5.915, 23.272], [5.234, 2.419, 21.879], [7.603, 2.393, 19.639], [5.227, 5.918, 21.885], [2.612, 9.658, 19.557], [2.708, 9.413, 21.683], [4.625, 7.418, 18.337], [10.339, 0.77, 18.292], [1.322, 0.745, 19.747], [1.45, 9.41, 23.264], [3.595, 2.002, 17.774], [7.96, 9.413, 21.684], [2.543, 2.549, 19.435], [0.296, 4.162, 23.698], [9.37, 0.662, 22.166], [6.7, 9.415, 23.266], [3.928, 9.422, 17.961], [0.359, 8.502, 13.197], [1.446, 5.91, 23.268], [1.188, 9.539, 17.893], [7.375, 9.301, 16.262], [6.541, 0.674, 19.339], [1.03, 5.228, 17.101], [9.621, 1.912, 14.132], [1.05, 9.745, 16.528], [3.852, 9.136, 13.003], [1.542, 0.862, 13.488], [6.029, 0.17, 16.364], [7.498, 1.087, 13.412], [2.635, 7.767, 14.002], [3.076, 6.565, 17.468], [5.741, 5.69, 18.771], [5.487, 4.243, 19.275], [2.115, 5.985, 16.694], [0.797, 4.517, 14.705], [2.622, 6.221, 12.326], [8.868, 2.45, 18.081], [4.298, 4.684, 12.763], [8.993, 2.603, 15.097], [6.691, 7.742, 15.206], [8.514, 5.259, 17.807]]}, "structure_after_r2SCAN": {"cell_angstrom": [10.5, 10.5, 29.0], "elements": "O Si O O Si O O O O O O O Si Si O O Si Si O O Si O O O O O O Si Si O Si Si O Si Si Si O Si O O O Si Si O O O O O Si Si O O Si Si O O O O O O Si O O O O Si O O O O Si O O O O Hf O O Hf O O O O O O O Hf O O O O O O Hf O O O O Hf O O O Hf Hf O O Hf Hf O O O O O O O O Hf O Hf O Hf Hf O Hf O Hf O Hf O Hf Hf O Hf O O Hf O Hf Hf O O Hf O Hf O O O B O O O Y Y O O B B Y O O Y B O O", "tags": "11101010001001110000010010011111101100010101111100010010000101001011001012222211221111222121212211221211112221111112122212222121211121212221121111111111111111111111", "positions_angstrom": [[2.014, 5.424, 9.732], [1.743, 6.512, 10.852], [0.004, 1.196, 10.017], [10.174, 3.996, 5.299], [4.849, 9.405, 11.899], [6.128, 1.006, 5.776], [5.486, 1.754, 10.06], [4.032, 7.667, 8.4], [0.287, 7.834, 7.614], [8.171, 8.088, 7.964], [4.381, 9.441, 10.354], [9.475, 1.37, 5.69], [5.433, 10.312, 6.671], [2.956, 4.127, 9.519], [9.603, 9.134, 9.942], [9.129, 0.188, 12.036], [9.619, 8.668, 8.364], [2.504, 10.096, 6.932], [2.319, 4.42, 5.677], [2.261, 8.677, 6.13], [0.765, 8.012, 6.07], [6.938, 6.837, 10.084], [1.303, 0.606, 6.559], [10.314, 9.224, 5.459], [8.483, 7.562, 12.134], [5.412, 8.695, 6.353], [7.575, 3.194, 5.6], [2.099, 2.039, 12.709], [6.045, 6.358, 14.304], [4.013, 4.085, 10.722], [7.022, 7.159, 11.668], [9.301, 0.192, 10.413], [10.11, 3.9, 9.858], [4.936, 7.294, 7.096], [4.94, 1.816, 11.564], [0.599, 2.672, 10.265], [6.409, 2.52, 7.903], [6.594, 1.3, 8.964], [6.242, 6.45, 7.543], [1.986, 2.81, 9.464], [8.523, 5.543, 8.522], [9.979, 7.096, 12.463], [10.264, 0.127, 6.343], [7.932, 0.894, 9.794], [0.926, 2.835, 11.855], [2.553, 3.247, 13.703], [5.672, 2.816, 12.592], [6.498, 5.991, 12.711], [9.132, 2.937, 6.007], [0.816, 5.0, 5.931], [6.099, 10.469, 8.153], [2.261, 7.957, 10.346], [6.217, 2.586, 6.278], [9.75, 4.507, 8.396], [6.303, 4.964, 15.113], [9.269, 3.171, 7.611], [0.504, 5.069, 7.529], [4.152, 6.164, 6.219], [0.719, 6.55, 5.366], [10.045, 5.875, 13.49], [3.755, 4.588, 6.45], [3.348, 1.614, 11.762], [2.544, 9.824, 8.524], [3.454, 4.271, 8.013], [0.148, 6.648, 11.049], [7.463, 6.754, 8.536], [5.571, 0.365, 12.183], [6.114, 8.426, 12.005], [3.888, 0.28, 6.53], [4.923, 3.544, 5.951], [3.308, 8.713, 9.405], [9.679, 10.195, 7.806], [5.911, 3.177, 17.839], [2.403, 2.357, 21.371], [10.177, 2.349, 21.566], [3.807, 7.599, 21.862], [2.435, 0.6, 23.322], [7.687, 0.601, 23.323], [10.168, 4.042, 18.026], [8.262, 10.018, 14.49], [10.171, 5.846, 21.57], [7.681, 4.1, 23.337], [9.306, 3.681, 15.621], [7.522, 2.301, 15.09], [3.938, 3.826, 19.462], [6.277, 4.053, 19.951], [9.054, 4.096, 21.862], [2.431, 4.098, 23.332], [-0.004, 0.594, 23.381], [6.222, 8.37, 17.97], [2.394, 5.843, 21.374], [-0.013, 0.17, 15.988], [7.644, 5.843, 21.376], [7.458, 5.727, 19.31], [7.654, 2.359, 21.376], [10.178, 9.344, 21.563], [3.62, 0.556, 19.678], [3.537, 7.803, 19.715], [1.145, 2.348, 22.954], [7.684, 7.597, 23.327], [8.379, 7.548, 19.657], [5.242, 7.603, 23.391], [7.223, 3.858, 16.422], [10.337, 10.238, 13.892], [1.315, 8.928, 15.318], [1.048, 4.036, 19.375], [3.807, 4.1, 21.861], [6.396, 2.352, 22.958], [4.924, 9.348, 21.57], [4.463, 6.492, 14.118], [0.645, 2.352, 17.562], [8.81, 4.168, 19.719], [8.774, 0.581, 19.707], [2.093, 5.817, 15.016], [8.484, 9.744, 17.505], [-0.008, 7.597, 23.386], [4.669, 0.601, 17.697], [5.247, 0.6, 23.384], [9.059, 7.595, 21.859], [5.24, 4.1, 23.39], [7.517, 9.364, 19.229], [3.813, 0.602, 21.858], [2.432, 7.596, 23.329], [6.391, 5.849, 22.962], [4.928, 2.352, 21.569], [7.307, 2.327, 19.344], [4.92, 5.851, 21.575], [2.33, 9.578, 19.267], [2.401, 9.347, 21.373], [4.358, 7.367, 18.04], [10.073, 0.718, 18.02], [1.056, 0.699, 19.443], [1.144, 9.344, 22.954], [3.314, 1.923, 17.461], [7.653, 9.347, 21.374], [2.257, 2.489, 19.11], [-0.01, 4.095, 23.388], [9.064, 0.596, 21.856], [6.394, 9.348, 22.956], [3.632, 9.349, 17.656], [0.28, 8.409, 13.035], [1.14, 5.844, 22.958], [0.868, 9.38, 17.719], [7.184, 9.282, 15.998], [6.258, 0.603, 19.036], [0.787, 5.197, 16.78], [9.577, 1.939, 13.978], [0.804, 9.588, 16.353], [3.734, 9.131, 12.959], [1.442, 0.729, 13.354], [5.776, 0.09, 16.077], [7.425, 1.123, 13.205], [2.516, 7.708, 13.896], [2.838, 6.512, 17.148], [5.458, 5.628, 18.479], [5.204, 4.192, 18.995], [1.924, 5.862, 16.373], [0.614, 4.356, 14.414], [2.467, 6.132, 12.251], [8.575, 2.384, 17.782], [4.148, 4.615, 12.801], [8.875, 2.583, 14.92], [6.732, 7.584, 15.065], [8.23, 5.206, 17.513]]}, "run_times": ["melt and quench of 2 cells with the learned potential PET-MAD, 64 runs (164 atoms): 2,114 to 5,485 s each on 4 vCPUs (AMD EPYC, Intel Xeon).", "r²SCAN relaxation, 128 runs (164 atoms): 118 to 1,173 s each on 16 vCPUs (AMD EPYC, Intel Xeon).", "HSE06 single point, 4 runs (164 atoms): 602 to 1,145 s each on 16 vCPUs (Intel Xeon)."]}